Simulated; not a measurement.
{"formula": "C6H18N4O7S2", "space_group": "P-1", "property": "electric field gradients and quadrupole couplings", "method": {"name": "r²SCAN+rVV10", "program": "dft", "known_error": "In our tests on 74 crystals, 83 quadrupole couplings of various elements lay typically 10% from the measured ones, and within 25% four times in five, though small ones can be far off."}, "notes": ["The gradients are for atoms at rest. Vzz is the tensor's principal value of largest size. A coupling is the size of eQVzz/h, for the isotope's tabulated quadrupole moment Q (Stone, IAEA, INDC(NDS)-0833, 2021). A site's number counts its element's sites in the structure's order.", "Our tests had no ²H, and no ¹⁴N in a molecule. Where water or a CH₃, NH₃ or NH₄ group turns, a measured coupling is an average, and can be far smaller.", "The remaining notes are on the crystal's structure and ground state.", "In a crystal of molecules, the gap in r²SCAN+rVV10 was typically 35 to 45% narrower than by G₀W₀ in our tests."], "caution": "Some of these results are doubtful; see the notes after them.", "values": {"sites": {"C1": {"Vzz_1e21_V_per_m2": 4.69, "asymmetry": 0.05}, "C2": {"Vzz_1e21_V_per_m2": 4.51, "asymmetry": 0.16}, "C3": {"Vzz_1e21_V_per_m2": 4.7, "asymmetry": 0.09}, "C4": {"Vzz_1e21_V_per_m2": 4.4, "asymmetry": 0.08}, "C5": {"Vzz_1e21_V_per_m2": 4.44, "asymmetry": 0.02}, "C6": {"Vzz_1e21_V_per_m2": 4.63, "asymmetry": 0.04}, "H1": {"Vzz_1e21_V_per_m2": 2.62, "asymmetry": 0.07, "isotope": "2H", "quadrupole_coupling_size_MHz": 0.181, "highest_NQR_line_MHz": 0.139}, "H2": {"Vzz_1e21_V_per_m2": 2.73, "asymmetry": 0.1, "isotope": "2H", "quadrupole_coupling_size_MHz": 0.189, "highest_NQR_line_MHz": 0.146}, "H3": {"Vzz_1e21_V_per_m2": 2.65, "asymmetry": 0.08, "isotope": "2H", "quadrupole_coupling_size_MHz": 0.183, "highest_NQR_line_MHz": 0.141}, "H4": {"Vzz_1e21_V_per_m2": 2.69, "asymmetry": 0.08, "isotope": "2H", "quadrupole_coupling_size_MHz": 0.186, "highest_NQR_line_MHz": 0.143}, "H5": {"Vzz_1e21_V_per_m2": 2.77, "asymmetry": 0.09, "isotope": "2H", "quadrupole_coupling_size_MHz": 0.192, "highest_NQR_line_MHz": 0.148}, "H6": {"Vzz_1e21_V_per_m2": 2.7, "asymmetry": 0.08, "isotope": "2H", "quadrupole_coupling_size_MHz": 0.187, "highest_NQR_line_MHz": 0.144}, "H7": {"Vzz_1e21_V_per_m2": 2.67, "asymmetry": 0.07, "isotope": "2H", "quadrupole_coupling_size_MHz": 0.185, "highest_NQR_line_MHz": 0.142}, "H8": {"Vzz_1e21_V_per_m2": 2.76, "asymmetry": 0.08, "isotope": "2H", "quadrupole_coupling_size_MHz": 0.191, "highest_NQR_line_MHz": 0.147}, "H9": {"Vzz_1e21_V_per_m2": 2.7, "asymmetry": 0.09, "isotope": "2H", "quadrupole_coupling_size_MHz": 0.187, "highest_NQR_line_MHz": 0.144}, "H10": {"Vzz_1e21_V_per_m2": 2.64, "asymmetry": 0.08, "isotope": "2H", "quadrupole_coupling_size_MHz": 0.183, "highest_NQR_line_MHz": 0.141}, "H11": {"Vzz_1e21_V_per_m2": 2.69, "asymmetry": 0.07, "isotope": "2H", "quadrupole_coupling_size_MHz": 0.186, "highest_NQR_line_MHz": 0.143}, "H12": {"Vzz_1e21_V_per_m2": 2.69, "asymmetry": 0.08, "isotope": "2H", "quadrupole_coupling_size_MHz": 0.186, "highest_NQR_line_MHz": 0.143}, "H13": {"Vzz_1e21_V_per_m2": 2.62, "asymmetry": 0.09, "isotope": "2H", "quadrupole_coupling_size_MHz": 0.181, "highest_NQR_line_MHz": 0.14}, "H14": {"Vzz_1e21_V_per_m2": 2.66, "asymmetry": 0.08, "isotope": "2H", "quadrupole_coupling_size_MHz": 0.184, "highest_NQR_line_MHz": 0.142}, "H15": {"Vzz_1e21_V_per_m2": 2.8, "asymmetry": 0.09, "isotope": "2H", "quadrupole_coupling_size_MHz": 0.194, "highest_NQR_line_MHz": 0.149}, "H16": {"Vzz_1e21_V_per_m2": 2.59, "asymmetry": 0.1, "isotope": "2H", "quadrupole_coupling_size_MHz": 0.179, "highest_NQR_line_MHz": 0.139}, "H17": {"Vzz_1e21_V_per_m2": 2.69, "asymmetry": 0.08, "isotope": "2H", "quadrupole_coupling_size_MHz": 0.186, "highest_NQR_line_MHz": 0.143}, "H18": {"Vzz_1e21_V_per_m2": 2.77, "asymmetry": 0.08, "isotope": "2H", "quadrupole_coupling_size_MHz": 0.192, "highest_NQR_line_MHz": 0.148}, "O1": {"Vzz_1e21_V_per_m2": 11.6, "asymmetry": 0.24, "isotope": "17O", "quadrupole_coupling_size_MHz": 7.21, "highest_NQR_line_MHz": 2.14}, "O2": {"Vzz_1e21_V_per_m2": 21.5, "asymmetry": 0.89, "isotope": "17O", "quadrupole_coupling_size_MHz": 13.3, "highest_NQR_line_MHz": 3.58}, "O3": {"Vzz_1e21_V_per_m2": 11.9, "asymmetry": 0.2, "isotope": "17O", "quadrupole_coupling_size_MHz": 7.39, "highest_NQR_line_MHz": 2.2}, "O4": {"Vzz_1e21_V_per_m2": 12.0, "asymmetry": 0.3, "isotope": "17O", "quadrupole_coupling_size_MHz": 7.41, "highest_NQR_line_MHz": 2.18}, "O5": {"Vzz_1e21_V_per_m2": 21.6, "asymmetry": 0.88, "isotope": "17O", "quadrupole_coupling_size_MHz": 13.3, "highest_NQR_line_MHz": 3.6}, "O6": {"Vzz_1e21_V_per_m2": 11.6, "asymmetry": 0.21, "isotope": "17O", "quadrupole_coupling_size_MHz": 7.19, "highest_NQR_line_MHz": 2.14}, "O7": {"Vzz_1e21_V_per_m2": 21.5, "asymmetry": 0.88, "isotope": "17O", "quadrupole_coupling_size_MHz": 13.3, "highest_NQR_line_MHz": 3.6}, "N1": {"Vzz_1e21_V_per_m2": 1.05, "asymmetry": 0.31, "Vzz_axis": "at 65° to its shortest bond (to C)", "isotope": "14N", "quadrupole_coupling_size_MHz": 0.517, "highest_NQR_line_MHz": 0.428}, "N2": {"Vzz_1e21_V_per_m2": 9.01, "asymmetry": 0.24, "Vzz_axis": "at 26° to its shortest bond (to S)", "isotope": "14N", "quadrupole_coupling_size_MHz": 4.45, "highest_NQR_line_MHz": 3.61}, "N3": {"Vzz_1e21_V_per_m2": -0.109, "asymmetry": 0.32, "Vzz_axis": "at 86° to its shortest bond (to O)", "isotope": "14N", "quadrupole_coupling_size_MHz": 0.054, "highest_NQR_line_MHz": 0.045}, "N4": {"Vzz_1e21_V_per_m2": 0.9, "asymmetry": 0.06, "Vzz_axis": "at 69° to its shortest bond (to C)", "isotope": "14N", "quadrupole_coupling_size_MHz": 0.446, "highest_NQR_line_MHz": 0.341}, "S1": {"Vzz_1e21_V_per_m2": -4.77, "asymmetry": 0.89, "isotope": "33S", "quadrupole_coupling_size_MHz": 8.0, "highest_NQR_line_MHz": 4.5}, "S2": {"Vzz_1e21_V_per_m2": -4.67, "asymmetry": 0.94, "isotope": "33S", "quadrupole_coupling_size_MHz": 7.84, "highest_NQR_line_MHz": 4.46}}}, "structure": {"cell": {"a": 5.631, "b": 10.41, "c": 11.615, "alpha": 105.52, "beta": 101.76, "gamma": 97.95}, "sites": [["C", "2i", 0.0922, 0.3012, 0.0196], ["C", "2i", 0.1903, 0.2875, 0.3675], ["C", "2i", 0.2369, 0.6751, 0.1452], ["C", "2i", 0.3256, 0.838, 0.0343], ["C", "2i", 0.3174, 0.1794, 0.527], ["C", "2i", 0.3775, 0.6571, 0.5109], ["H", "2i", 0.0326, 0.3772, 0.086], ["H", "2i", 0.0342, 0.2039, 0.3164], ["H", "2i", 0.0945, 0.6252, 0.1786], ["H", "2i", 0.1366, 0.3591, 0.4401], ["H", "2i", 0.1441, 0.1055, 0.486], ["H", "2i", 0.1624, 0.2277, 0.0616], ["H", "2i", 0.2292, 0.3503, 0.9827], ["H", "2i", 0.2342, 0.698, 0.4632], ["H", "2i", 0.2548, 0.9142, 0.997], ["H", "2i", 0.2591, 0.3392, 0.3075], ["H", "2i", 0.2953, 0.6013, 0.0766], ["H", "2i", 0.293, 0.2663, 0.5969], ["H", "2i", 0.3191, 0.6192, 0.5817], ["H", "2i", 0.3616, 0.7576, 0.9621], ["H", "2i", 0.3971, 0.7324, 0.2199], ["H", "2i", 0.4274, 0.5778, 0.4433], ["H", "2i", 0.4627, 0.1332, 0.5661], ["H", "2i", 0.4935, 0.8826, 0.1081], ["O", "2i", 0.0562, 0.0128, 0.8735], ["O", "2i", 0.1125, 0.4872, 0.6849], ["O", "2i", 0.1319, 0.1794, 0.7609], ["O", "2i", 0.2879, 0.9157, 0.618], ["O", "2i", 0.3029, 0.5237, 0.8771], ["O", "2i", 0.4652, 0.1482, 0.2116], ["O", "2i", 0.5118, 0.5045, 0.738], ["N", "2i", 0.134, 0.7716, 0.0833], ["N", "2i", 0.2806, 0.9674, 0.3011], ["N", "2i", 0.3086, 0.5053, 0.7666], ["N", "2i", 0.3943, 0.2332, 0.4305], ["S", "2i", 0.0348, 0.9017, 0.196], ["S", "2i", 0.478, 0.0972, 0.315]], "relaxed_in": "r²SCAN+rVV10", "starting_structure": "a measured one from the Crystallography Open Database"}, "ground_state": {"method": "r²SCAN+rVV10", "program": "dft", "energy_above_hull_meV_per_atom": 354, "magnetic_order": "none"}, "notes_on_the_results": {"notes": ["By Löwdin's projections, N1's p orbital along the axis of Vzz holds 1.29 electrons, and the two across it 1.24 each on average; N2's p orbital along the axis of Vzz holds 1.16 electrons, and the two across it 1.61 each on average; N4's p orbital along the axis of Vzz holds 1.29 electrons, and the two across it 1.24 each on average. These counts move charge from anions to cations, so they compare only between sites with like neighbours, and to about 0.03 electron. In our tests such counts followed large changes of a gradient, but not always those of about 10%.", "Where the asymmetry is near 1, Vzz's sign and axis say little."]}, "run_times": {"this_property": ["r²SCAN+rVV10 single point with electric field gradients (74 atoms, 72 k-points): 23 s on 16 vCPUs (AMD EPYC).", "r²SCAN+rVV10 single point (74 atoms, 72 k-points): 64 s on 16 vCPUs (AMD EPYC).", "Together these used 23 vCPU-minutes."]}}